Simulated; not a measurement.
{"formula": "Pb2CeFeO6", "space_group": "R3", "property": "relaxed structure and formation energy", "method": {"name": "r²SCAN+U (U = 1 eV on Ce and 2.5 eV on Fe)", "program": "dft", "known_error": "On oxides and halides of Ce and uranium in our tests, it missed measured formation enthalpies by 0.04 eV per atom on average."}, "notes": ["A learned potential took the relaxation's first steps, and DFT finished it. No distortion of lower symmetry was looked for, except any that an order of spins or orbitals brings, so the crystal may be unstable against one.", "The values with spin–orbit coupling rest on a further run, with no atom moved and the spins started along c. All the others leave it out. Without spin–orbit coupling, the formation energy of a compound of Pb or Bi is probably too low.", "The hull is built from a list of measured and predicted phases of these elements, in the same method. Most of those were relaxed by a learned potential and then loosely by DFT, which in a few left the potential's cell as it was.", "The energies of the metals with a U, and of O₂, F₂ and Cl₂, each have a shift that is fitted to measured formation enthalpies.", "A label such as Pb1 counts that element's sites, in the structure's order.", "The formation energy is relative to fcc Pb, Ce's fitted energy, Fe's fitted energy and O₂'s fitted energy.", "Our list of phases has no other structure of this formula, so none was compared.", "Its gap is called direct or indirect in the zone of the magnetic cell, which is twice as large as the crystal's primitive cell and folds its bands.", "The formation energy isn't corrected for spin–orbit coupling.", "In our tests on oxides, the gap in r²SCAN with a U missed measured ones by 0.5 eV on average, and was about as often too wide as too narrow.", "r²SCAN+U can choose the wrong magnetic order, or give one to a crystal that really has none."], "caution": "Some of these results are doubtful; see the notes after them.", "structure": {"cell": {"a": 5.806, "c": 14.737}, "sites": [["Pb", "3a", 0, 0, 0], ["Pb", "3a", 0, 0, 0.4876], ["Ce", "3a", 0, 0, 0.2211], ["Fe", "3a", 0, 0, 0.7183], ["O", "9b", 0.0784, 0.7085, 0.293], ["O", "9b", 0.098, 0.337, 0.7845]], "relaxed_in": "r²SCAN+U (U = 1 eV on Ce and 2.5 eV on Fe)", "before_relaxation": {"source": "a calculated one from the Alexandria database", "space_group": "R3", "cell": {"a": 5.854, "c": 14.907}, "sites": [["Pb", "3a", 0, 0, 0], ["Pb", "3a", 0, 0, 0.487], ["Ce", "3a", 0, 0, 0.2198], ["Fe", "3a", 0, 0, 0.7163], ["O", "9b", 0.0803, 0.7131, 0.2924], ["O", "9b", 0.0976, 0.3362, 0.7842]]}}, "values": {"formation_energy_eV_per_atom": -1.928, "energy_above_hull_meV_per_atom": 198, "band_gap_eV": 0.28, "gap_is_direct": false, "least_direct_gap_eV": 0.58, "density_g_per_cm3": 8.18, "volume_Å3_per_atom": 14.34, "magnetic_order": "antiferromagnetic", "kind_of_order_is_decided_in_this_method": true, "net_moment_μB_per_formula_unit": 0.0, "band_gap_with_spin_orbit_eV": 0.27, "dimensions_of_bonding": 3, "is_polar": true, "nearest_neighbours_Å": {"Fe–O": 2.0, "Ce–O": 2.23, "Pb–O": 2.37}, "neighbours": {"Pb1": "6 O (3 at 2.37 and 3 at 2.44 Å)", "Pb2": "6 O (3 at 2.55 and 3 at 2.61 Å)", "Ce": "6 O (3 at 2.23 and 3 at 2.29 Å) [CeO₆ octahedron, angles 81 to 99°]", "Fe": "6 O (3 at 2.00 and 3 at 2.11 Å) [FeO₆ octahedron, angles 83 to 98°]", "O1": "1 Fe at 2.11 Å, 1 Ce at 2.23 Å and 2 Pb at 2.37 and 2.61 Å", "O2": "1 Fe at 2.00 Å, 1 Ce at 2.29 Å and 2 Pb at 2.44 and 2.55 Å"}, "shortest_distances_of_other_pairs_Å": {"Pb–Ce": 3.26, "Pb–Fe": 3.4}, "lowest_mixture_of_other_formulas": [{"formula": "Pb3O4", "space_group": "P4_2/mbc", "share_of_atoms": 0.35, "formation_energy_eV_per_atom": -1.251, "structure_is_from": "the Materials Project"}, {"formula": "CeO2", "space_group": "Fm-3m", "share_of_atoms": 0.3, "formation_energy_eV_per_atom": -3.768, "structure_is_from": "the Materials Project"}, {"formula": "Fe2O3", "space_group": "R-3c", "share_of_atoms": 0.25, "formation_energy_eV_per_atom": -1.703, "structure_is_from": "the Materials Project"}, {"formula": "PbO", "space_group": "P4/nmm", "share_of_atoms": 0.1, "formation_energy_eV_per_atom": -1.322, "structure_is_from": "the Materials Project"}], "energy_above_that_mixture_meV_per_atom": 198}, "notes_on_the_results": {"notes": ["Through its 6 O, Pb1 shares a face with 1 Ce, edges with 3 Fe, and corners with 6 Pb (Pb–O–Pb 109 to 118°) and 3 Ce. Through its 6 O, Pb2 shares a face with 1 Fe, edges with 3 Ce, and corners with 6 Pb (Pb–O–Pb 109 to 118°) and 3 Fe. Through its 6 O, Ce shares a face with 1 Pb, edges with 3 Pb, and corners with 3 Pb and 6 Fe. Through its 6 O, Fe shares a face with 1 Pb, edges with 3 Pb, and corners with 3 Pb and 6 Ce.", "Occupations of the f and d shells' natural orbitals, out of 1 for each spin, with U = 1 eV on Ce and 2.5 eV on Fe: Ce, majority 0.12 × 2, 0.10, 0.05, 0.04 × 2, 0.01 and minority 0.12, 0.10 × 2, 0.04 × 3, 0.01; Fe, majority 1.00 × 2, 0.99 × 3 and minority 0.25 × 2, 0.10 × 2, 0.09.", "The electrons with a U may settle in several states, and this is the lowest that a search found in this cell.", "Spin–orbit coupling changes the gap by at most a third, and on average narrows the direct gaps by under a third of the least one, so the bands are taken not to be inverted by it."]}, "run_times": {"relaxation_and_ground_state": ["The learned potential PET-OMat, first guess at the structure, which DFT may not use (10 atoms): 8 s on 4 vCPUs (AMD EPYC).", "r²SCAN+U single point, 8 runs: from 20 s (10 atoms, 5×5×5 k-mesh, light settings) to 55 s (10 atoms, 128 k-points, spin-polarised, light settings) on 4 vCPUs (Intel Xeon), summing to 4.7 min.", "r²SCAN+U single point, 7 runs (spin-polarised): from 25 s (20 atoms, 64 k-points, light settings) to 7.7 min (20 atoms, 392 k-points) on 16 vCPUs (Intel Xeon), summing to 16 min.", "r²SCAN+U search for the lowest filling of the orbitals, 2 runs (16 k-points, spin-polarised, light settings): 13 s (10 atoms) and 22 s (20 atoms) on 4 vCPUs (Intel Xeon).", "r²SCAN+U relaxation, 2 runs (spin-polarised): 2.0 min (10 atoms, 320 k-points, 7 steps) and 17 min (20 atoms, 150 k-points, 10 steps) on 16 vCPUs (Intel Xeon).", "r²SCAN+U single point with band energies, 3 runs (20 atoms, spin-polarised): from 40 s (49 k-points, bands at 11 k-points) to 3.8 min (392 k-points, bands at 99 k-points) on 16 vCPUs (Intel Xeon), summing to 7.5 min.", "r²SCAN+U+SOC single point with band energies, 2 runs (20 atoms, 49 k-points): 1.8 min (bands at 11 k-points) and 15 min (with a search for the band edges over many further k-points) on 16 vCPUs (Intel Xeon).", "Together these used 16 vCPU-hours."]}}